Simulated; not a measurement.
{"formula": "Rh4Pt3Zn", "space_group": "C2/m", "property": "optical response and colour of a metal", "method": {"name": "r²SCAN", "program": "dft", "known_error": "In our tests on 21 metals, its reflectance near 633 nm missed the measured one by 4 percentage points in the median, but by 19 to 28 in copper, TiN and AuAl₂, and in an earlier test by 38 in VN."}, "notes": ["The spectrum is that of independent particles, without local fields or spin–orbit coupling. The free electrons' damping isn't calculated, but taken as 0.1 eV. The transitions between bands are smeared by 0.1 eV, and their lifetimes, which would smooth peaks and dips, are left out.", "A reflectance is a flat surface's at normal incidence, and the colour is that of its mirror reflection in daylight. They and ε are means over polarisations. The film is free-standing and has that mean ε, and the sunlight is AM1.5G. The sphere is far smaller than the wavelength, and a value for a range is a mean over photon energy.", "The lowest plasmon is taken as the first energy at which ε₁ rises through zero with an ε₂ under 2, or under 5 if that zero is sharp."], "values": {"unscreened_plasma_energy_of_free_electrons_eV": 3.82, "least_unscreened_plasma_energy_over_polarisations_eV": 3.6, "polarisation_of_plasmon_and_onset": "none, as they are those of the mean ε", "lowest_plasmon_eV": null, "interband_onset_eV": null, "reflectance_percent": {"450 nm": 70, "550 nm": 74, "633 nm": 78, "650 nm": 79}, "permittivity_at_633_nm": {"ε1": -27, "ε2": 26}, "interband_ε2": {"0.5 eV": 219, "0.75 eV": 133, "1 eV": 96, "1.25 eV": 63, "1.5 eV": 46, "2 eV": 25, "3 eV": 14, "5 eV": 5.3}, "plasmonic_quality_−ε1/ε2_at_633_nm": 1.0, "colour_CIELAB": {"L*": 89, "a*": 1, "b*": 4, "C*": 4}, "sunlight_absorbed_by_an_opaque_piece_percent": 22, "daylight_through_a_10_nm_film_percent": 15, "width_of_hyperbolic_range_eV": 0.0, "absorption_of_a_small_sphere_in_water_um2_per_um3": {"400 to 700 nm": 9.9, "700 to 1350 nm": 1.9}, "mean_interband_ε2_from_800_to_2500_nm": 102}, "structure": {"cell": {"a": 8.581, "b": 3.865, "c": 7.711, "beta": 116.85}, "sites": [["Rh", "4i", 0.249, 0, 0.3772], ["Rh", "4i", 0.2484, 0, 0.8709], ["Pt", "2a", 0, 0, 0], ["Pt", "4i", 0.499, 0, 0.2555], ["Zn", "2c", 0, 0, 0.5]], "relaxed_in": "r²SCAN", "starting_structure": "a calculated one from the Alexandria database"}, "ground_state": {"method": "r²SCAN", "program": "dft", "energy_above_hull_meV_per_atom": 59, "magnetic_order": "none"}, "notes_on_the_results": {"notes": ["The free electrons' plasma energy is 3.82 eV (4.0 at 31° from a, 3.9 along b and 3.6 at 58° from c). The mean ε₁ first rises through zero at 8.01 eV, but with an ε₂ of 3.2 that is too damped to count as a plasmon. With such a loss a zero counts only if its width is under a fifth of its energy, and this one's width is more than that energy. The mean ε has no plasmon up to 24 eV.", "The mean ε₂ of the transitions between bands is already over 1 at 0.3 eV, the lowest energy that is looked at, so no onset is given.", "At 633 nm, depending on the polarisation, the reflectance runs from 76 to 80%, a contrast of 3 points by the unrounded values.", "The absorption of a small sphere of it in water has no strong, clear peak between 0.5 and 5 eV, but rises to 101 μm² per μm³ by 5 eV. The sphere's plasmon needs ε₁ near −3.5 and a small ε₂."]}, "run_times": {"this_property": ["r²SCAN single point with independent-particle optics (8 atoms, 540 k-points, 139 bands, k·p interpolation between the k-points): 5.3 min on 4 vCPUs (Intel Xeon)."]}}